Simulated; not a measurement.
{"defect": "a dangling bond on N, backed by two Si", "passivant": "CH₃", "place": "2.0 Å into the amorphous SiO₂ from interface 2, Si(001) under nitrided SiO₂", "stack": "nitrided SiO₂ on Si(001)", "series": ["one dangling bond's passivants (at H146, a dangling bond on N, backed by two Si) in a stack of nitrided SiO₂ on Si(001), by the passivant"], "model": "The clean cell has 262 atoms and is 12.2 × 12.2 Å in the plane. It repeats 18 Å of Si and 12 Å of amorphous SiO₂, with no vacuum. In the plane the Si has r²SCAN's lattice constant (a = 5.444 Å). The film is one small, fully bonded network of about 2.3 g/cm³, which stands in for the glass. It has six N atoms near interface 1 and three near interface 2, but its band edges and permittivity are taken as the pure oxide's. The channel's atoms with one, two and three bonds to O or N number 4, 4 and 2 at interface 1, and 4, 6 and 1 at interface 2. The cell is one of 48 networks that were annealed by switching bonds under a model of springs, with five H atoms on chosen sorts of site. The learned potential PET-MAD relaxed the lowest, and r²SCAN chose among eight for a low energy, a clean gap, a small field in the channel and a usual density. The cell was aged until 47 anneals and pushes with PET-MAD proposed nothing that r²SCAN put 0.01 eV lower. r²SCAN then relaxed its atoms and its period. A real interface has many local structures, and this is only one.", "method": "Plane-wave PAW DFT in our DFT code, with waves that fade out about a cutoff of 510 eV and end at 561, the one k-point (¼, ¼, ¼) and 0.01 eV of Gaussian smearing. The meta-GGA r²SCAN and the screened hybrid HSE06 each relaxed all the atoms, at a fixed lattice. The learned potential PET-MAD, which knows no charge, relaxed 11 starts of the bare defect and 68 with the passivant, and proposed their forms. Rough neutral single points, and then the relaxed states' orbitals, suggested which charges could be stable with the Fermi level between about -1.6 and 2.7 eV on HSE06's scale below. No charge past ±4 was tried, nor past ±2 in a cell that differs from the clean one only by an O atom or an added H. r²SCAN relaxed the likeliest forms, and any that were built by rule, with the charge +1, 0 or −1 when bare and 0 with the passivant. In each charge that the passivated one held, it also relaxed any new form among the lowest two that another learned potential found from those forms and 32 or more distortions. For the passivated defect that search had two rounds, whose starts and forms are counted together, repeats included. The second had more and other distortions, and handed up to twice as many forms to r²SCAN. HSE06 relaxed the lowest of them, and further starts. Each charge's lowest state was then solved again with a free spin and a search for lower electronic states. A charge counts only if it stays at the defect, and its periodic images are removed by this study's own solution of Komsa and Pasquarello's model for layered dielectrics. The single points are only of the charges that HSE06 holds. So small a cell can't show a shallow level. A layer's band edges are calculated apart, in the same functional on a k-mesh, and lined up by the potential at its inner atoms. They are the bulk material's, and lack a thin layer's confinement, though a monolayer's are those of the lone sheet. A crystal's have r²SCAN's shift from spin–orbit coupling, which nothing else has, and a glass's lie in the tails of its bands. No energy has vibrations or temperature.", "known_errors": "Against 10 measured activation energies of H₂'s reaction with dangling bonds and of the H's loss, with zero-point terms, HSE06 was 0.35 eV off on average (16% of their size). That missed our marks, but beat predicting no change between like cases. The others' mean misses were: HISS 0.36 eV (17%), r²SCAN 0.39 eV (18%). At the Si and Ge of a channel, its barriers counted from H₂ in the gas were on average 0.33 eV too low (21%), and its energies to free an H atom 0.48 eV too high (18%). Some of the measured barriers count from H₂ dissolved in the oxide, which could move that first error by 0.1 eV (6%) either way. Those are all in Si, SiGe, SiC or SiO₂, and no other material's, passivant's or step's energy was checked. r²SCAN's anharmonic X–H stretches were on average 2.6% from 12 measured ones, some of them on free surfaces. That failed our check, as it did no better between like cases than predicting no change. Against 10 measured levels of dangling bonds at Si and SiC under SiO₂, HSE06 was 0.58 eV off on average (28% of the gap). That failed our check, as it did no better between like cases than predicting no change. On Si its +1/0 levels were on average 0.31 eV too low (28%), and its 0/−1 levels 0.13 eV too high (12%). On SiC those of a C adatom over a second-layer C, which may not be the measured centre, were 2.01 eV too high (62%). Against 46 measured levels of main-group defects in bulk crystals, placed in the middle of such stacks' channels, HSE06 gave a value for 43, and was 0.13 eV off on average (7% of the gap). That missed our marks, but beat predicting no change between like cases. Against 24 measured levels of transition metals placed likewise, HSE06 was 0.18 eV off on average (13% of the gap). That passed our check. Against 9 measured levels in insulators, which are less surely assigned, HSE06 gave a value for 7, and was 0.54 eV off on average (8% of the insulator's calculated gap), mostly too low. That missed our marks, but beat predicting no change between like cases. Against 36 measured valence offsets at insulators, HSE06 was 0.73 eV off on average (36% of their size), mostly too low. That missed our marks, but beat predicting no change between like cases. HSE06's isotropic hyperfine couplings were a median of 22% from 9 measured ones. That missed our marks, but beat predicting no change between like cases. A 4×4 k-mesh moved r²SCAN's formation energies of seven defects by up to 0.03 eV (about 1%) in a stack on Si that is 12 Å wide, and a Si vacancy's by 0.18 eV (about 5%) in one of 11 Å. The search for forms had one round unless the method says two, and it can miss a lower one, above all in a glass. After one round, a harder search put some charge over 0.1 eV lower in r²SCAN in 18 of 70 random defects, by 0.55 eV on average (19% of those formation energies) and up to 1.3. After two, a third round did so in 8 of 50 others, by 0.47 eV on average (23% of those formation energies) and up to 1.0. A state with fewer than two unpaired electrons had our DFT code's light search for lower electronic states, and its standard one lowered none of 180 such states. In 139 defects, VASP's r²SCAN levels on the same structures differed by 0.02 eV on average (0.8% of the first layer's HSE06 gap). In 73 cases drawn at random, a wider search from another seed found a passivated form over 0.1 eV lower in r²SCAN for 21, by up to 3.44 eV (74% of its binding energy). In 69 cases, VASP's r²SCAN binding energy on the same structures differed by 0.03 eV on average (0.5%).", "notes": ["The stack was built round an H atom at this site, so a larger passivant may have less room than one that was there as the insulator grew.", "In each charge the search preferred forms in which the passivant stays as a cap on that atom. One with other bonds can be lower.", "Bare: The defect may have further levels in its own layer's wider gap, since a charge whose orbital lies in the bands of Si can't be kept on it here.", "Bare: At a level outside the gap of Si, one of the two charges would in time give its carrier to those bands. It stays at the defect here, since this thin cell's gap is wider or its own atoms hold it.", "With the passivant: No other charge was run, as no form had an orbital at the defect that could take one in that range. This cell can't show a shallow level.", "With the passivant: The defect may have further levels in its own layer's wider gap, since a charge whose orbital lies in the bands of Si can't be kept on it here."], "conventions": "Edges, levels and orbitals count from each functional's own valence edge of Si, where that layer comes nearest to the bare defect. A built-in field makes that edge vary with depth, which moves any energy that changes the charge. A binding energy is what it takes to remove the passivant, and a reaction energy is negative where passivation gives energy off. A solid element has its r²SCAN structure, a dense k-mesh, and no spin unless it's Cr, Mn, Fe, Co or Ni. An energy at an edge or at mid-gap has the Fermi level there in Si, and each defect in its lowest held charge. Atoms keep their numbers in the clean stack, added ones follow those, and z runs across the layers. Each near atom is at its periodic image nearest the defect, so a bond may cross the cell's edge. An IAO charge is an atom's charge in our DFT code's intrinsic atomic orbitals.", "band_edges_eV": {"HSE06": {"Si": {"valence": 0.0, "conduction": 1.13}, "amorphous SiO₂": {"valence": -3.78, "conduction": 3.69}}, "HISS": {"Si": {"valence": 0.0, "conduction": 1.41}, "amorphous SiO₂": {"valence": -4.28, "conduction": 4.26}}, "TASK": {"Si": {"valence": 0.0, "conduction": 1.0}, "amorphous SiO₂": {"valence": -3.58, "conduction": 4.91}}, "r²SCAN": {"Si": {"valence": 0.0, "conduction": 0.76}, "amorphous SiO₂": {"valence": -3.2, "conduction": 3.16}}, "G₀W₀ from HSE06, in the bulk crystal, on HSE06's scale, with no like correction to the defect's levels": {"known_error": "G₀W₀'s edges aren't shown to be better than the hybrids'. It has no vertex terms or vibrations, its gap of Si is 1.41 eV, or 26% over the 1.12 measured at room temperature, and a start from r²SCAN made seven crystals' gaps 6 to 15% narrower.", "Si": {"valence": -0.55, "conduction": 0.86}}}, "binding_energy_eV": {"against a free CH₃ radical": {"with both in charge 0": {"HSE06": 2.66, "HISS": 2.72}, "at the valence edge": {"HSE06": 2.42, "HISS": 2.72, "r²SCAN": 2.04}, "at mid-gap": {"HSE06": 1.85, "HISS": 2.07, "r²SCAN": 1.66}, "at the conduction edge": {"HSE06": 1.29, "HISS": 1.36, "r²SCAN": 1.28}}}, "reaction_energy_at_mid-gap_eV": {"exchanging atoms with graphite and H₂ molecules": {"HSE06": -0.74, "HISS": -1.07, "r²SCAN": -0.56}, "from CH₄, giving off 1/2 H₂": {"HSE06": 0.63, "HISS": 0.38, "r²SCAN": 0.68}}, "effect on the gap of Si": {"bare, it has the charge −1 across the gap, as a fixed charge or an ionised acceptor; with the passivant, it is neutral across the gap": ["HSE06", "r²SCAN"], "bare, it has a deep level in the gap; with the passivant, it is neutral across the gap": ["HISS"]}, "lowest_held_charges_as_the_Fermi_level_rises_through_that_gap": {"bare": {"HSE06": ["−1"], "HISS": ["0", "−1"], "TASK": ["−1"], "r²SCAN": ["−1"]}, "passivated": {"HSE06": ["0"], "HISS": ["0"], "r²SCAN": ["0"]}}, "charge_transition_levels_eV": {"bare": {"0/−1": {"HSE06": -0.24, "HISS": 0.05, "TASK": -0.67}}, "passivated": "No deep level was found."}, "agreement_of_the_functionals": {"spread_of_the_binding_energy_at_mid-gap": "0.41 eV, or 22% of HSE06's binding energy", "all_give_the_reaction_with_the_elements_one_sign": true, "all_give_one_effect_on_the_gap": false}, "bare_at_mid-gap_in_HSE06": [{"charge": "−1", "net_spin_moment_mu_B": 0, "atoms": [{"atom": "N145", "bonds_angstrom": {"Si170": 1.624, "Si167": 1.627}, "bond_angles_degrees": [130.2], "iao_charge": -1.23, "iao_charge_in_the_clean_stack": -1.08}], "largest_move_of_a_host_atom_angstrom": {"within 5 Å": 0.13, "beyond": 0.07}, "localised_orbitals": [{"eV": -0.9, "spin": "both", "filling": 1.0, "share_on_the_near_atoms": 0.63, "largest_shares": {"N145": 0.45}}, {"eV": -0.71, "spin": "both", "filling": 1.0, "share_on_the_near_atoms": 0.46, "largest_shares": {"N145": 0.33}}, {"eV": -0.67, "spin": "both", "filling": 1.0, "share_on_the_near_atoms": 0.43, "largest_shares": {"N145": 0.27}}], "included_correction_for_periodic_images_eV": 0.13}], "passivated_in_HSE06": [{"charge": "0", "net_spin_moment_mu_B": 0, "atoms": [{"atom": "C263", "bonds_angstrom": {"H266": 1.07, "H265": 1.082, "H264": 1.085, "N145": 1.457}, "bond_angles_degrees": [107.3, 107.7, 109.2, 109.9, 110.4, 112.2], "iao_charge": -0.38}, {"atom": "H264", "bonds_angstrom": {"C263": 1.085}, "iao_charge": 0.16}, {"atom": "H265", "bonds_angstrom": {"C263": 1.082}, "iao_charge": 0.16}, {"atom": "H266", "bonds_angstrom": {"C263": 1.07}, "iao_charge": 0.18}, {"atom": "N145", "bonds_angstrom": {"C263": 1.457, "Si167": 1.703, "Si170": 1.705}, "bond_angles_degrees": [106.7, 116.4, 133.5], "iao_charge": -0.89, "iao_charge_in_the_clean_stack": -1.08}], "new_bonds_angstrom": {"N145–C263": 1.46, "C263–H264": 1.08, "C263–H265": 1.08, "C263–H266": 1.07}, "largest_move_of_a_host_atom_angstrom": {"within 5 Å": 0.39, "beyond": 0.17}, "included_correction_for_periodic_images_eV": 0.0, "near_atoms_angstrom": {"C263": [-0.06, 0.02, -0.02], "H266": [0.18, 0.49, -0.95], "H265": [-0.73, -0.8, -0.23], "H264": [-0.57, 0.76, 0.6], "N145": [1.17, -0.47, 0.61], "Si167": [2.33, 0.76, 0.41], "Si170": [1.26, -2.15, 0.88], "O256": [-1.17, 0.45, -2.4], "O261": [2.06, 1.62, -0.94], "O242": [-2.09, -0.17, 1.93], "O188": [0.14, 0.98, 2.86], "O259": [1.05, -2.9, -0.56], "O217": [-2.44, -2.09, 0.02], "O231": [0.58, -1.52, -2.77], "Si154": [-3.06, -0.8, 0.81], "O193": [0.11, -2.81, 1.81], "O224": [2.32, 1.79, 1.67], "Si149": [-2.69, 0.82, -1.93], "N144": [-3.41, 0.41, -0.38], "Si4": [-1.3, 0.33, 3.27], "Si153": [-0.34, -0.43, -3.5], "O257": [3.74, 0.03, 0.36], "Si183": [1.8, 3.07, -1.62], "O237": [2.68, -2.43, 1.62], "O253": [0.57, 3.1, -2.69]}}], "hydrogen's_vibrations_in_r²SCAN": {"charge": "0", "stretches_with_only_that_bond's_atoms_moving_per_cm": [{"bond": "C263–H266", "length_angstrom": 1.07, "with_H": {"harmonic": 3288, "anharmonic_fundamental": 3174}, "with_D": {"harmonic": 2414, "anharmonic_fundamental": 2352}}]}, "higher_forms_with_the_passivant": {"charge 0": {"r²SCAN": [{"eV_higher": 0.09, "net_spin_moment_mu_B": 0, "new_bonds_angstrom": {"N145–C263": 1.46, "C263–H264": 1.09, "C263–H265": 1.07, "C263–H266": 1.08}}]}}, "run_times": ["r²SCAN relaxation in our DFT code, 5 runs (261 to 262 atoms): 54 to 334 s each on 16 vCPUs (AMD EPYC).", "search of the defect's forms with the learned potential PET-MAD, 3 runs (261 to 265 atoms): 152 to 583 s each on 16 vCPUs (AMD EPYC).", "r²SCAN single point with a search for lower states in our DFT code, 2 runs (261 to 262 atoms): 115 to 116 s each on 16 vCPUs (AMD EPYC).", "r²SCAN rough single points on the proposed forms in our DFT code, 5 runs (261 to 265 atoms): 41 to 203 s each on 16 vCPUs (AMD EPYC, AMD EPYC 9755, Intel Xeon).", "HSE06 relaxation in our DFT code, 3 runs (261 to 262 atoms): 17 to 28 s each on one H200.", "HSE06 single point with a search for lower states in our DFT code, 3 runs (261 to 262 atoms): 33 to 53 s each on one H200.", "HSE06 relaxation in our DFT code, 2 runs (261 to 265 atoms): 22 to 28 s each on one H100.", "HISS single point with a search for lower states in our DFT code, 3 runs (261 to 262 atoms): 62 to 87 s each on one H200.", "TASK single point with a search for lower states in our DFT code, 3 runs (261 to 262 atoms): 135 to 449 s each on 16 vCPUs (AMD EPYC).", "r²SCAN relaxation in our DFT code, 9 runs (265 atoms): 12 to 18 s each on one H100.", "relaxations with a learned potential, and not DFT, 2 runs (265 atoms): 5 to 16 s each on one shared H100.", "r²SCAN single point with a search for lower states in our DFT code (265 atoms): 12 s on one H100.", "HSE06 single point with a search for lower states in our DFT code (265 atoms): 35 s on one H100.", "HISS single point with a search for lower states in our DFT code (265 atoms): 566 s on 32 vCPUs (AMD EPYC).", "r²SCAN displacements of hydrogen in our DFT code (265 atoms): 468 s on 16 vCPUs (AMD EPYC 9755)."]}